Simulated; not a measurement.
{"formula": "MnZrF6", "space_group": "C2/m", "property": "magnetocrystalline anisotropy and orbital moments", "method": {"name": "r²SCAN with spin–orbit coupling, in the projected form, by second variation", "program": "dft", "known_error": "On insulators with first-row d³ or high-spin d⁵ ions in our tests, it missed the measured anisotropy by up to 0.35 meV per magnetic atom. On eight of those in the DFT code, second variation missed by up to 0.13 meV, which was half of that crystal's measured value, and gave the wrong sign for one with a tiny anisotropy. r²SCAN has no unique form for spins that can tilt. On 60 random magnets with small cells, in the DFT code but with older PAW data and coarser k-meshes, the spin–orbit part in its multicollinear form, which we trust less, differed from the projected form's by a median of 21%, and had the other sign for 6. In the projected form, second variation came within 10% of self-consistent runs for 56 of the 58 of those that had both."}, "notes": ["These values belong to the calculated collinear order, which may well not be the real one, and another order would have others.", "The anisotropy is for 0 K, and includes the dipolar energy.", "The remaining notes are on the crystal's structure and ground state.", "In our tests on five chlorides and bromides, the gap in r²SCAN with a U was up to 1.5 eV too narrow. We have tested no fluoride, whose gap may be several eV too narrow.", "r²SCAN+U+rVV10 can choose the wrong magnetic order, or give one to a crystal that really has none."], "caution": "Some of these results are doubtful; see the notes after them.", "values": {"anisotropy_constant_MJ_per_m3": 0.015, "anisotropy_energy_meV_per_magnetic_atom": 0.01, "easy_axis": "[1 0 −0.13]", "hard_axis": "b", "direction_is_clear_of_the_known_error": false, "spin_magnetisation_T": 0.53}, "structure": {"cell": {"a": 5.243, "b": 8.189, "c": 5.242, "beta": 101.89}, "sites": [["Mn", "2a", 0, 0, 0], ["Zr", "2d", 0, 0.5, 0.5], ["F", "4i", 0.2511, 0, 0.7445], ["F", "8j", 0.2351, 0.3425, 0.7378]], "relaxed_in": "r²SCAN+U+rVV10 (U = 1.7 eV on Mn)", "starting_structure": "a calculated one from the Alexandria database"}, "ground_state": {"method": "r²SCAN+U+rVV10", "program": "dft", "energy_above_hull_meV_per_atom": 98, "magnetic_order": "ferromagnetic", "kind_of_order_is_decided_in_this_method": false}, "notes_on_the_results": {"notes": ["Spin–orbit coupling is added to the collinear state by second variation. In r²SCAN the spin moments within atomic spheres are Mn 4.21 μB. This calculation leaves out the U, so its moments and gap differ from the ground state's. Without spin–orbit coupling, and on a rough k-mesh, the gap is about 3.5 eV.", "The easiest direction comes out as [1 0 −0.13]. Spins along [103] cost 0.0103 meV per magnetic atom more, and along b, the hardest, 0.0179. The barrier between the first two is K = 0.0150 MJ/m³. K is less than semilocal functionals usually miss by in an insulator, so which direction is easier isn't settled.", "In meV per magnetic atom, the energy along [103] less that along [1 0 −0.13] is made of −0.0002 from spin–orbit coupling in second variation and +0.0105 from the dipolar fields between the atoms (without a sample's shape). Half the change in each element's spin–orbit energy is Mn −0.0004, Zr −0.0008, F +0.0012. That splits what two elements cause together equally between them, and would add up to the first part if second order were exact.", "Orbital moments projected on orthogonalised (Löwdin) atomic orbitals are all under 0.002 μB.", "The anisotropy field 2|K|/M would be 0.071 T and the hardness 0.26, but no field, magnetic hardness or energy product is given as a value, since K's sign isn't settled.", "The dipolar part is summed over the spin density of the run without spin–orbit coupling. It leaves out each atom's field on itself, taking an atom to be all the points that lie nearest to it. With touching spheres as the atoms, it would be +0.0096 meV per magnetic atom, in place of +0.0105.", "In its projected form, r²SCAN sees the spin density only along the direction that is being tested, so a tilt of the spins away from that direction has no exchange field.", "The finest k-mesh has 672 points, with a smearing of 0.05 eV. The directions are compared by their free energies at that smearing. The PAW data and the cutoff, of 627 eV, are the defaults of the DFT code.", "The remaining notes are on the crystal's structure and ground state.", "Another structure of this formula, one from our own calculations in space group C2/m too but with its atoms arranged differently, lies 97 meV per atom below the crystal.", "The magnetic order is undecided, since the lowest states are too close to rank with confidence.", "The gap depends on the order: in r²SCAN+U+rVV10 and on the same k-points, another state, with opposed spins and no net moment, has a gap that is 0.24 eV wider."]}, "run_times": {"this_property": ["r²SCAN single point (8 atoms, 84 k-points, spin-polarised): 13 s on 4 vCPUs (Intel Xeon).", "NumPy and SciPy, dipolar sum over the spin density: 6 s on 4 vCPUs (Intel Xeon).", "r²SCAN single point with force-theorem magnetic anisotropy, continued from the converged state (8 atoms, 84 k-points, 672-point k-mesh for the non-self-consistent bands, spin-polarised): 1.7 min on 4 vCPUs (Intel Xeon).", "Together these used 8.1 vCPU-minutes."]}}